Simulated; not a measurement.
{"material": "amorphous NbSmO₄ on Ge", "family": "amorphous insulators on silicon, germanium and other cubic channels", "design": {"channel": "Ge", "host": "Sm", "guest": "Nb", "share": 0.5, "nitrogen": 0}, "what": "one periodic stack of amorphous NbSmO₄ and Ge(001), with two interfaces", "formula": "Nb20Sm20Ge88O96", "method": "A stack is periodic, with two abrupt interfaces on Ge(001), and has no native oxide, interlayer, hydrogen or fixed charge. The insulator has just enough extra anions to take the electrons of the faces' cut bonds. The insulator was melted and quenched between the faces by the learned potential PET-MAD, with every mass set to 25 u, under restraints that keep the channel whole, its back bonds free of anions, the anions apart and the film unpolarised. Then r²SCAN relaxed it for up to about eight steps at one k-point, with the channel's inner planes held, and lined up the two sides by the potentials at their atoms. The insulator's edges are medians over 6 cells of the glass alone, which PET-MAD quenched and r²SCAN relaxed. They are from PBE0 with 1/ε∞ of exact exchange, in one snapshot of PET-MAD's zero-point and 300 K vibrations. The channel's edges are HSE06's at r²SCAN's lattice, with the valence edge raised as spin–orbit coupling raises r²SCAN's. The code is our DFT code, but for the channel's lattice and spin–orbit shift and the glass's ε∞, which are VASP's.", "check_against_measurements": {"summary": "This method failed its check, against internal photoemission from one group on 12 channels and photoemission from seven groups on silicon. Between channels, a change in the insulator's conduction edge over the channel's valence edge was 0.68 eV off (root mean square), where 0.5 was allowed and predicting no change gives 0.70. A change of insulator was 0.69 eV off for electrons, against 0.64, and 0.87 for holes, against 0.92. Without silica, both were about twice as far off as predicting no change. Against internal photoemission, the conduction edges of insulators other than silica lay 0.5 eV too low on silicon, on average, and 0.5 eV too high on germanium. Barriers for holes were 0.7 eV too high on average, and Al₂O₃'s and HfO₂'s on silicon 0.9 to 2.3 eV too high. Nine of the alloy channels weren't compared, SiGe among them. The channel's gap, which the barrier for electrons subtracts, is unchecked, as are the density, the permittivity and the bonds.", "properties": {}}, "known_limit": "Where our DFT code holds a lanthanide's 4f shell in the core, it uses pslibrary's PAW files with an added f projector. That projector was set by agreement with VASP, so a repeat in VASP isn't wholly independent.", "caveats": ["The potential feels no long-range field, and it sets where the ions near the interface end up, and so the interface's dipole. Melting eight pairs again in r²SCAN moved their mean barriers by up to 0.7 eV, and the standard errors leave that out.", "A stack has a gap if r²SCAN gives it over 0.3 eV at its one k-point. The others are averaged in, and the mean is unsound if they are the majority.", "The learned potential treated Sm as Y. DFT has Sm with its 4f shell in the core, so the edges leave out any 4f levels.", "By our own rule, a cell is partly crystallised if its cations' strongest Bragg peak is over half a perfect crystal's. Glassy ones have 0.15 to 0.4 of it, and some lie between.", "The hybrid's gaps of these glasses can miss those of real films by about 2 eV either way. Silica's is 9.9 eV against a measured 8.9 (Afanas'ev and Stesmans, 2000)."], "this_stack": {"electron_barrier_ev": 2.115, "hole_barrier_ev": 2.709, "r2scan_gap_at_one_k_point_ev": 0.931}, "mean_of_all_stacks": {"electron_barrier_ev": 1.969, "hole_barrier_ev": 2.855, "percent_with_a_gap": 100.0}, "partly_crystallised": false, "strongest_bragg_peak_of_the_cations": 0.313, "mean_atom_of_the_channel_faces": {"bonds_to_insulator_anions": 2.0, "bonds_to_insulator_cations": 0.0, "bonds_along_the_face": 0.0, "share_with_under_four_bonds": 0.0}, "largest_force_left_ev_angstrom": 0.122, "quench_ps": 13.8, "structure_from_learned_potential": {"lattice_angstrom": [[11.361, 0.0, 0.0], [0.0, 11.361, 0.0], [0.0, 0.0, 33.52]], "sites_fractional": [["Ge", 0.0012, 0.0211, 0.417], ["Ge", 0.2244, 0.2134, 0.4254], ["Ge", 0.9627, 0.4837, 0.4257], ["Ge", 0.2774, 0.7699, 0.4157], ["Ge", 0.4795, 0.977, 0.4289], ["Ge", 0.7661, 0.2659, 0.4197], ["Ge", 0.5082, 0.5285, 0.4274], ["Ge", 0.7117, 0.7575, 0.4335], ["Ge", 0.1197, 0.3741, 0.3867], ["Ge", 0.3735, 0.1177, 0.3836], ["Ge", 0.1208, 0.8763, 0.3801], ["Ge", 0.3803, 0.6227, 0.3776], ["Ge", 0.619, 0.3839, 0.3838], ["Ge", 0.8735, 0.1352, 0.3752], ["Ge", 0.6207, 0.881, 0.3821], ["Ge", 0.8579, 0.6379, 0.3878], ["Ge", 0.0058, 0.2576, 0.3378], ["Ge", 0.2498, 0.9992, 0.3388], ["Ge", 0.9938, 0.746, 0.3413], ["Ge", 0.2457, 0.4958, 0.3409], ["Ge", 0.4982, 0.2503, 0.3418], ["Ge", 0.747, 1.0, 0.3389], ["Ge", 0.5045, 0.7524, 0.3381], ["Ge", 0.7482, 0.5045, 0.3411], ["Ge", 0.125, 0.125, 0.2966], ["Ge", 0.375, 0.375, 0.2966], ["Ge", 0.125, 0.625, 0.2966], ["Ge", 0.375, 0.875, 0.2966], ["Ge", 0.625, 0.125, 0.2966], ["Ge", 0.875, 0.375, 0.2966], ["Ge", 0.625, 0.625, 0.2966], ["Ge", 0.875, 0.875, 0.2966], ["Ge", 0.0, 0.0, 0.2542], ["Ge", 0.25, 0.25, 0.2542], ["Ge", 0.0, 0.5, 0.2542], ["Ge", 0.25, 0.75, 0.2542], ["Ge", 0.5, 0.0, 0.2542], ["Ge", 0.75, 0.25, 0.2542], ["Ge", 0.5, 0.5, 0.2542], ["Ge", 0.75, 0.75, 0.2542], ["Ge", 0.125, 0.375, 0.2118], ["Ge", 0.375, 0.125, 0.2118], ["Ge", 0.125, 0.875, 0.2118], ["Ge", 0.375, 0.625, 0.2118], ["Ge", 0.625, 0.375, 0.2118], ["Ge", 0.875, 0.125, 0.2118], ["Ge", 0.625, 0.875, 0.2118], ["Ge", 0.875, 0.625, 0.2118], ["Ge", 0.0, 0.25, 0.1695], ["Ge", 0.25, 0.0, 0.1695], ["Ge", 0.0, 0.75, 0.1695], ["Ge", 0.25, 0.5, 0.1695], ["Ge", 0.5, 0.25, 0.1695], ["Ge", 0.75, 0.0, 0.1695], ["Ge", 0.5, 0.75, 0.1695], ["Ge", 0.75, 0.5, 0.1695], ["Ge", 0.125, 0.125, 0.1271], ["Ge", 0.375, 0.375, 0.1271], ["Ge", 0.125, 0.625, 0.1271], ["Ge", 0.375, 0.875, 0.1271], ["Ge", 0.625, 0.125, 0.1271], ["Ge", 0.875, 0.375, 0.1271], ["Ge", 0.625, 0.625, 0.1271], ["Ge", 0.875, 0.875, 0.1271], ["Ge", 0.0021, 0.0008, 0.0842], ["Ge", 0.259, 0.246, 0.0833], ["Ge", 0.0019, 0.5032, 0.0815], ["Ge", 0.2505, 0.7522, 0.084], ["Ge", 0.5024, 0.0008, 0.081], ["Ge", 0.7522, 0.2524, 0.083], ["Ge", 0.5079, 0.4949, 0.0848], ["Ge", 0.7563, 0.7493, 0.0834], ["Ge", 0.1463, 0.386, 0.0429], ["Ge", 0.3805, 0.1246, 0.0352], ["Ge", 0.1337, 0.8855, 0.0412], ["Ge", 0.3941, 0.636, 0.0469], ["Ge", 0.6357, 0.3781, 0.0385], ["Ge", 0.8921, 0.1412, 0.0419], ["Ge", 0.6402, 0.8798, 0.0403], ["Ge", 0.8863, 0.6385, 0.0367], ["Ge", 0.047, 0.2436, 0.0009], ["Ge", 0.2342, 0.0155, 0.9918], ["Ge", 0.0049, 0.7832, 0.9934], ["Ge", 0.2903, 0.5051, 0.0027], ["Ge", 0.4957, 0.2715, 0.9936], ["Ge", 0.7836, 0.0021, 0.0006], ["Ge", 0.529, 0.7363, 0.0007], ["Ge", 0.7405, 0.5298, 0.996], ["O", 0.8296, 0.3036, 0.7738], ["O", 0.563, 0.46, 0.5551], ["O", 0.79, 0.5305, 0.5766], ["O", 0.7139, 0.203, 0.4645], ["Nb", 0.652, 0.3422, 0.6723], ["O", 0.0653, 0.9731, 0.7885], ["Sm", 0.7522, 0.0314, 0.495], ["O", 0.0692, 0.74, 0.9486], ["O", 0.7235, 0.2609, 0.6259], ["O", 0.2301, 0.3579, 0.9019], ["Nb", 0.4388, 0.9681, 0.8382], ["O", 0.7813, 0.2998, 0.8954], ["O", 0.2033, 0.597, 0.5348], ["O", 0.5025, 0.2462, 0.5206], ["Nb", 0.8604, 0.2672, 0.8373], ["Sm", 0.6428, 0.3707, 0.5005], ["Sm", 0.151, 0.3516, 0.6043], ["O", 0.8709, 0.0211, 0.6186], ["Sm", 0.87, 0.9347, 0.8186], ["O", 0.3696, 0.8675, 0.4437], ["O", 0.7456, 0.0475, 0.9509], ["O", 0.7932, 0.4967, 0.9475], ["Nb", 0.6187, 0.8671, 0.7643], ["O", 0.4783, 0.0855, 0.8729], ["O", 0.9953, 0.2529, 0.8765], ["Nb", 0.0802, 0.1508, 0.7838], ["O", 0.9564, 0.2738, 0.5878], ["Nb", 0.9529, 0.5492, 0.6676], ["O", 0.6404, 0.5454, 0.7907], ["O", 0.9249, 0.4214, 0.7047], ["O", 0.4603, 0.7882, 0.9595], ["O", 0.6778, 0.774, 0.5639], ["Nb", 0.7484, 0.4646, 0.8937], ["O", 0.1341, 0.4316, 0.7467], ["O", 0.4894, 0.6695, 0.538], ["O", 0.2188, 0.733, 0.7802], ["O", 0.2244, 0.6709, 0.4532], ["O", 0.5052, 0.3413, 0.647], ["O", 0.9048, 0.9103, 0.979], ["O", 0.8524, 0.6766, 0.6629], ["O", 0.9219, 0.9822, 0.4598], ["Nb", 0.4666, 0.0229, 0.6761], ["Sm", 0.3968, 0.4479, 0.9164], ["O", 0.706, 0.5628, 0.5015], ["O", 0.7522, 0.7689, 0.7993], ["Sm", 0.9946, 0.7042, 0.8885], ["O", 0.3964, 0.8742, 0.573], ["O", 0.1337, 0.1557, 0.6108], ["O", 0.7473, 0.9802, 0.7686], ["O", 0.2491, 0.0671, 0.5242], ["Nb", 0.7805, 0.6086, 0.8093], ["O", 0.5375, 0.2505, 0.9441], ["Nb", 0.965, 0.4013, 0.7594], ["O", 0.9888, 0.7731, 0.8231], ["O", 0.5039, 0.8092, 0.7999], ["O", 0.3871, 0.1586, 0.5796], ["O", 0.5726, 0.061, 0.6341], ["Sm", 0.3821, 0.5093, 0.537], ["Sm", 0.3772, 0.6881, 0.8298], ["O", 0.7933, 0.6225, 0.8654], ["O", 0.1883, 0.7614, 0.8636], ["O", 0.8572, 0.3777, 0.4426], ["O", 0.0136, 0.5096, 0.8921], ["O", 0.6361, 0.7448, 0.7289], ["Sm", 0.306, 0.7615, 0.9244], ["Nb", 0.8227, 0.3773, 0.5968], ["Nb", 0.9825, 0.0942, 0.5888], ["Nb", 0.6542, 0.6055, 0.55], ["O", 0.923, 0.1209, 0.8156], ["O", 0.2358, 0.1831, 0.7812], ["O", 0.7672, 0.4587, 0.6499], ["Nb", 0.5141, 0.4644, 0.7578], ["O", 0.7406, 0.3057, 0.553], ["O", 0.084, 0.6119, 0.6894], ["O", 0.243, 0.3681, 0.6603], ["O", 0.2571, 0.9355, 0.9497], ["O", 0.0097, 0.5394, 0.4728], ["Nb", 0.8456, 0.9266, 0.9161], ["O", 0.3723, 0.6007, 0.8838], ["O", 0.0605, 0.8002, 0.5024], ["O", 0.6193, 0.6191, 0.9821], ["O", 0.256, 0.3389, 0.5441], ["O", 0.5379, 0.0244, 0.7952], ["O", 0.9096, 0.5522, 0.7764], ["Nb", 0.1448, 0.8375, 0.8144], ["Sm", 0.5802, 0.1935, 0.5828], ["Sm", 0.4235, 0.7534, 0.6247], ["O", 0.5198, 0.5791, 0.6344], ["O", 0.5876, 0.6609, 0.4373], ["O", 0.4278, 0.838, 0.8724], ["Sm", 0.2695, 0.0121, 0.5924], ["O", 0.473, 0.4655, 0.4735], ["Sm", 0.643, 0.1487, 0.8987], ["O", 0.3304, 0.6273, 0.6735], ["O", 0.1345, 0.133, 0.978], ["O", 0.116, 0.1052, 0.4437], ["O", 0.7128, 0.8389, 0.4778], ["Sm", 0.2378, 0.5872, 0.732], ["O", 0.6148, 0.4784, 0.7097], ["O", 0.5427, 0.9595, 0.7199], ["O", 0.6628, 0.2246, 0.7081], ["O", 0.9224, 0.0824, 0.5347], ["O", 0.392, 0.3918, 0.9834], ["O", 0.3183, 0.4921, 0.6013], ["O", 0.649, 0.02, 0.5531], ["O", 0.0294, 0.3113, 0.8052], ["O", 0.5239, 0.3176, 0.7759], ["Sm", 0.5275, 0.86, 0.5266], ["O", 0.2992, 0.2474, 0.469], ["Sm", 0.0735, 0.991, 0.5068], ["O", 0.976, 0.922, 0.8841], ["Nb", 0.0702, 0.3651, 0.9072], ["O", 0.7094, 0.1955, 0.8347], ["O", 0.3935, 0.5581, 0.7804], ["O", 0.2782, 0.5715, 0.9558], ["Sm", 0.2509, 0.2785, 0.7206], ["O", 0.2797, 0.95, 0.8214], ["O", 0.591, 0.8105, 0.6452], ["O", 0.5395, 0.0037, 0.4759], ["O", 0.8148, 0.4329, 0.8369], ["O", 0.0542, 0.2039, 0.7333], ["Nb", 0.1158, 0.6524, 0.4944], ["Nb", 0.3844, 0.4796, 0.6524], ["O", 0.3821, 0.4353, 0.7168], ["Sm", 0.666, 0.6479, 0.6736], ["O", 0.5918, 0.461, 0.8919], ["Nb", 0.3389, 0.2098, 0.5252], ["O", 0.3782, 0.1463, 0.693], ["O", 0.01, 0.3319, 0.9593], ["O", 0.3523, 0.9263, 0.6514], ["O", 0.992, 0.4716, 0.6192], ["Sm", 0.7022, 0.922, 0.6086], ["O", 0.7484, 0.982, 0.8744], ["Sm", 0.6605, 0.1639, 0.7722], ["O", 0.8263, 0.7718, 0.9194], ["O", 0.0849, 0.9659, 0.5726]]}, "structure_after_r2scan": {"lattice_angstrom": [[11.361, 0.0, 0.0], [0.0, 11.361, 0.0], [0.0, 0.0, 33.52]], "sites_fractional": [["Ge", 0.9969, 0.0212, 0.4147], ["Ge", 0.2167, 0.2141, 0.4227], ["Ge", 0.96, 0.4775, 0.4219], ["Ge", 0.274, 0.7646, 0.4194], ["Ge", 0.4755, 0.9756, 0.4263], ["Ge", 0.7636, 0.2654, 0.4175], ["Ge", 0.5058, 0.5278, 0.424], ["Ge", 0.7078, 0.7511, 0.4321], ["Ge", 0.1165, 0.3724, 0.3847], ["Ge", 0.3679, 0.1179, 0.383], ["Ge", 0.1189, 0.8723, 0.382], ["Ge", 0.3734, 0.6236, 0.3776], ["Ge", 0.6178, 0.3829, 0.3822], ["Ge", 0.8701, 0.134, 0.3734], ["Ge", 0.6181, 0.8779, 0.3817], ["Ge", 0.8565, 0.6347, 0.3873], ["Ge", 0.004, 0.2558, 0.3364], ["Ge", 0.2476, 0.9953, 0.3388], ["Ge", 0.9933, 0.7444, 0.3409], ["Ge", 0.2436, 0.495, 0.3395], ["Ge", 0.4963, 0.2484, 0.3407], ["Ge", 0.744, 0.997, 0.3378], ["Ge", 0.5016, 0.7506, 0.3377], ["Ge", 0.7477, 0.5033, 0.3399], ["Ge", 0.125, 0.125, 0.2966], ["Ge", 0.375, 0.375, 0.2966], ["Ge", 0.125, 0.625, 0.2966], ["Ge", 0.375, 0.875, 0.2966], ["Ge", 0.625, 0.125, 0.2966], ["Ge", 0.875, 0.375, 0.2966], ["Ge", 0.625, 0.625, 0.2966], ["Ge", 0.875, 0.875, 0.2966], ["Ge", 0.0, 0.0, 0.2542], ["Ge", 0.25, 0.25, 0.2542], ["Ge", 0.0, 0.5, 0.2542], ["Ge", 0.25, 0.75, 0.2542], ["Ge", 0.5, 0.0, 0.2542], ["Ge", 0.75, 0.25, 0.2542], ["Ge", 0.5, 0.5, 0.2542], ["Ge", 0.75, 0.75, 0.2542], ["Ge", 0.125, 0.375, 0.2118], ["Ge", 0.375, 0.125, 0.2118], ["Ge", 0.125, 0.875, 0.2118], ["Ge", 0.375, 0.625, 0.2118], ["Ge", 0.625, 0.375, 0.2118], ["Ge", 0.875, 0.125, 0.2118], ["Ge", 0.625, 0.875, 0.2118], ["Ge", 0.875, 0.625, 0.2118], ["Ge", 0.0, 0.25, 0.1695], ["Ge", 0.25, 0.0, 0.1695], ["Ge", 0.0, 0.75, 0.1695], ["Ge", 0.25, 0.5, 0.1695], ["Ge", 0.5, 0.25, 0.1695], ["Ge", 0.75, 0.0, 0.1695], ["Ge", 0.5, 0.75, 0.1695], ["Ge", 0.75, 0.5, 0.1695], ["Ge", 0.125, 0.125, 0.1271], ["Ge", 0.375, 0.375, 0.1271], ["Ge", 0.125, 0.625, 0.1271], ["Ge", 0.375, 0.875, 0.1271], ["Ge", 0.625, 0.125, 0.1271], ["Ge", 0.875, 0.375, 0.1271], ["Ge", 0.625, 0.625, 0.1271], ["Ge", 0.875, 0.875, 0.1271], ["Ge", 0.001, 0.9983, 0.0857], ["Ge", 0.2577, 0.2446, 0.0846], ["Ge", 0.9994, 0.502, 0.0831], ["Ge", 0.2496, 0.7511, 0.0857], ["Ge", 0.5022, 0.9982, 0.0828], ["Ge", 0.7515, 0.2505, 0.0845], ["Ge", 0.5076, 0.4932, 0.086], ["Ge", 0.7557, 0.7469, 0.0843], ["Ge", 0.137, 0.3793, 0.045], ["Ge", 0.3756, 0.117, 0.038], ["Ge", 0.1286, 0.8791, 0.0432], ["Ge", 0.3873, 0.6299, 0.0489], ["Ge", 0.6325, 0.373, 0.0401], ["Ge", 0.8848, 0.132, 0.0437], ["Ge", 0.6329, 0.8718, 0.042], ["Ge", 0.8801, 0.6301, 0.0375], ["Ge", 0.0373, 0.2335, 0.0053], ["Ge", 0.2279, 0.0096, 0.9957], ["Ge", 0.9981, 0.7745, 0.997], ["Ge", 0.2818, 0.4948, 0.0072], ["Ge", 0.489, 0.2631, 0.9991], ["Ge", 0.7778, 0.9897, 0.0042], ["Ge", 0.5209, 0.7282, 0.0031], ["Ge", 0.7316, 0.5225, 0.9976], ["O", 0.8184, 0.2777, 0.7757], ["O", 0.527, 0.4295, 0.5545], ["O", 0.7627, 0.5125, 0.5824], ["O", 0.7084, 0.2026, 0.4615], ["Nb", 0.6438, 0.3213, 0.6722], ["O", 0.0469, 0.9428, 0.7908], ["Sm", 0.7417, 0.0285, 0.4935], ["O", 0.0618, 0.7269, 0.9527], ["O", 0.7132, 0.2401, 0.6251], ["O", 0.2096, 0.3293, 0.9077], ["Nb", 0.4203, 0.943, 0.84], ["O", 0.7727, 0.2778, 0.8978], ["O", 0.1678, 0.5869, 0.5389], ["O", 0.4852, 0.2258, 0.5161], ["Nb", 0.8486, 0.2422, 0.8396], ["Sm", 0.6267, 0.3664, 0.4975], ["Sm", 0.136, 0.339, 0.6008], ["O", 0.8613, 0.0059, 0.6206], ["Sm", 0.8473, 0.9043, 0.8223], ["O", 0.3718, 0.863, 0.4443], ["O", 0.7319, 0.0273, 0.9547], ["O", 0.779, 0.4808, 0.9493], ["Nb", 0.5963, 0.8439, 0.7663], ["O", 0.4539, 0.0658, 0.8736], ["O", 0.9812, 0.2184, 0.8786], ["Nb", 0.0611, 0.1206, 0.7852], ["O", 0.9423, 0.2576, 0.5851], ["Nb", 0.9379, 0.5238, 0.6685], ["O", 0.6339, 0.5122, 0.7898], ["O", 0.9203, 0.3937, 0.7055], ["O", 0.449, 0.7821, 0.963], ["O", 0.6411, 0.7511, 0.5714], ["Nb", 0.7375, 0.4424, 0.8954], ["O", 0.1237, 0.4006, 0.7488], ["O", 0.4534, 0.6542, 0.5459], ["O", 0.1967, 0.6991, 0.781], ["O", 0.2359, 0.6734, 0.462], ["O", 0.4968, 0.3225, 0.6441], ["O", 0.8939, 0.8946, 0.9821], ["O", 0.8401, 0.653, 0.6695], ["O", 0.9136, 0.9829, 0.4566], ["Nb", 0.4528, 0.9792, 0.6743], ["Sm", 0.3833, 0.4196, 0.9201], ["O", 0.672, 0.5592, 0.5113], ["O", 0.7345, 0.7359, 0.7986], ["Sm", 0.9754, 0.6752, 0.8924], ["O", 0.3921, 0.8772, 0.569], ["O", 0.1126, 0.1431, 0.6144], ["O", 0.7301, 0.9483, 0.769], ["O", 0.2441, 0.054, 0.5211], ["Nb", 0.7698, 0.5788, 0.8094], ["O", 0.5222, 0.2377, 0.949], ["Nb", 0.9556, 0.3716, 0.7602], ["O", 0.9702, 0.7414, 0.8256], ["O", 0.4939, 0.7891, 0.8069], ["O", 0.3579, 0.1699, 0.5792], ["O", 0.5451, 0.0469, 0.6332], ["Sm", 0.3527, 0.4961, 0.5286], ["Sm", 0.3583, 0.664, 0.8323], ["O", 0.7793, 0.5984, 0.8665], ["O", 0.1698, 0.7363, 0.865], ["O", 0.8556, 0.3746, 0.4409], ["O", 0.9911, 0.4745, 0.8948], ["O", 0.5941, 0.7164, 0.7327], ["Sm", 0.2871, 0.7466, 0.9285], ["Nb", 0.8097, 0.3583, 0.5968], ["Nb", 0.9697, 0.0785, 0.5897], ["Nb", 0.6164, 0.5798, 0.5617], ["O", 0.9062, 0.0933, 0.8168], ["O", 0.2182, 0.1473, 0.7836], ["O", 0.7629, 0.4317, 0.6531], ["Nb", 0.5005, 0.4366, 0.7577], ["O", 0.7263, 0.2959, 0.5521], ["O", 0.0772, 0.5806, 0.6864], ["O", 0.2379, 0.352, 0.6591], ["O", 0.247, 0.9306, 0.9534], ["O", 0.0129, 0.53, 0.4685], ["Nb", 0.8185, 0.8968, 0.9207], ["O", 0.3584, 0.5786, 0.8883], ["O", 0.0339, 0.7874, 0.5018], ["O", 0.6089, 0.6098, 0.9848], ["O", 0.2298, 0.3276, 0.5393], ["O", 0.5215, 0.9999, 0.7973], ["O", 0.9006, 0.523, 0.7774], ["Nb", 0.1249, 0.8055, 0.8147], ["Sm", 0.5563, 0.1923, 0.5817], ["Sm", 0.4101, 0.7282, 0.6146], ["O", 0.5313, 0.5647, 0.6232], ["O", 0.5838, 0.6563, 0.4395], ["O", 0.4091, 0.82, 0.8767], ["Sm", 0.2602, 0.0043, 0.5945], ["O", 0.4594, 0.4627, 0.4689], ["Sm", 0.6233, 0.1269, 0.9016], ["O", 0.3467, 0.5961, 0.6726], ["O", 0.1295, 0.1277, 0.983], ["O", 0.1088, 0.1079, 0.4412], ["O", 0.7135, 0.8279, 0.4772], ["Sm", 0.23, 0.5579, 0.7306], ["O", 0.5964, 0.4547, 0.7079], ["O", 0.5271, 0.9405, 0.7226], ["O", 0.6575, 0.2036, 0.707], ["O", 0.9091, 0.0691, 0.5355], ["O", 0.3842, 0.3813, 0.9901], ["O", 0.3084, 0.4789, 0.5992], ["O", 0.6337, 0.0056, 0.5519], ["O", 0.0167, 0.282, 0.8073], ["O", 0.5068, 0.2911, 0.7776], ["Sm", 0.5184, 0.8406, 0.5214], ["O", 0.2874, 0.2505, 0.4668], ["Sm", 0.0626, 0.981, 0.505], ["O", 0.9488, 0.8935, 0.8889], ["Nb", 0.05, 0.3321, 0.9106], ["O", 0.6993, 0.1672, 0.8375], ["O", 0.386, 0.532, 0.7813], ["O", 0.2648, 0.554, 0.9598], ["Sm", 0.2431, 0.2411, 0.7216], ["O", 0.2645, 0.9115, 0.8212], ["O", 0.5599, 0.8108, 0.6503], ["O", 0.5381, 0.9999, 0.4728], ["O", 0.8019, 0.4071, 0.8387], ["O", 0.0365, 0.1748, 0.7348], ["Nb", 0.1026, 0.6462, 0.4946], ["Nb", 0.3737, 0.4494, 0.6485], ["O", 0.3716, 0.4024, 0.718], ["Sm", 0.6446, 0.6361, 0.6744], ["O", 0.5815, 0.4343, 0.893], ["Nb", 0.3219, 0.1993, 0.5218], ["O", 0.3606, 0.1038, 0.6903], ["O", 0.9882, 0.3107, 0.9629], ["O", 0.3303, 0.8929, 0.6497], ["O", 0.9718, 0.4554, 0.6179], ["Sm", 0.6836, 0.9137, 0.6089], ["O", 0.7184, 0.9461, 0.8791], ["Sm", 0.6488, 0.1381, 0.772], ["O", 0.8061, 0.7419, 0.9274], ["O", 0.0752, 0.9551, 0.5727]]}, "definitions": "The barrier for holes is the channel's valence edge less the insulator's, and that for electrons is the insulator's conduction edge less the channel's. By our own rule, the glass's valence edge passes over one filled level for every 20 anions, which in oxides usually puts it 0.2 to 0.7 eV under the highest, and with nitrogen can put it further. Its conduction edge passes over up to as many empty levels that are spread over fewer than ten atoms.", "run_times": ["r²SCAN and HSE06 on the channel's crystal in our DFT code (8 atoms): 44 s on 16 vCPUs (Intel Xeon).", "melt, quench and vibrations of the glass with PET-MAD, 6 runs (96 atoms): 1,449 to 2,962 s each on 4 vCPUs (AMD EPYC).", "r²SCAN relaxation of the glass in our DFT code, 6 runs (96 atoms): 382 to 1,274 s each on 16 vCPUs (Intel Xeon).", "levels of the glass in our DFT code, once with HSE06 and twice with dielectric-dependent PBE0, 6 runs (96 atoms): 202 to 766 s each on 16 vCPUs (AMD EPYC, Intel Xeon).", "melt and quench of the insulator on the channel with PET-MAD, 10 runs (224 atoms): 546 to 1,576 s each on 16 vCPUs (AMD EPYC, Intel Xeon).", "r²SCAN relaxation of the stack in our DFT code, 10 runs (224 atoms): 318 to 678 s each on 16 vCPUs (AMD EPYC, Intel Xeon)."]}